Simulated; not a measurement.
{"formula": "Ce4AuN4Br3", "space_group": "Amm2", "property": "relaxed structure and formation energy", "method": {"name": "r²SCAN", "program": "dft", "known_error": "On compounds other than oxides and halides in our tests, it missed measured formation enthalpies by 0.06 eV per atom and volumes by 1.6% on average. Its competing phases and elements may have used any of our builds. Put on one zero, their energies agreed within 0.13 meV per atom in nine of ten, but about one magnetic run in fifty ended in another state."}, "notes": ["A learned potential took the relaxation's first steps, and DFT finished it. No distortion of lower symmetry was looked for, except any that an order of spins or orbitals brings, so the crystal may be unstable against one.", "The values with spin–orbit coupling rest on a further run, with no atom moved. All the others leave it out.", "The hull is built from a list of measured and predicted phases of these elements, in the same method. Most of those were relaxed by a learned potential and then loosely by DFT, which in a few left the potential's cell as it was.", "In our tests the cohesive energies of 22 transition metals missed by 0.4 eV per atom on average, and a compound carries its elements' errors in proportion.", "A label such as Ce1 counts that element's sites, in the structure's order.", "The formation energy is relative to fcc Ce, fcc Au, N₂ molecules and solid Br₂.", "Our list of phases has no other structure of this formula, so none was compared.", "In our tests on compounds of Rh, Ir, Pd, Pt or Au with oxygen or a halogen, the gap in r²SCAN was typically 30 to 50% narrower than HSE06's, which may itself be too wide."], "structure": {"cell": {"a": 3.962, "b": 7.938, "c": 15.417}, "sites": [["Ce", "2a", 0, 0, 0], ["Ce", "2a", 0, 0, 0.4997], ["Ce", "4e", 0.5, 0.2494, 0.6463], ["Au", "2a", 0, 0, 0.7538], ["N", "2b", 0.5, 0, 0.0732], ["N", "2b", 0.5, 0, 0.5706], ["N", "4d", 0, 0.2493, 0.5718], ["Br", "2a", 0, 0, 0.2506], ["Br", "4e", 0.5, 0.2389, 0.8891]], "relaxed_in": "r²SCAN", "before_relaxation": {"source": "a calculated one, made by putting other elements into a structure from the Materials Project or the Crystallography Open Database and relaxing it with the learned potential PET-OMat", "space_group": "Amm2", "cell": {"a": 3.959, "b": 7.971, "c": 15.789}, "sites": [["Ce", "2a", 0, 0, 0], ["Ce", "2a", 0, 0, 0.4995], ["Ce", "4e", 0.5, 0.2489, 0.6437], ["Au", "2a", 0, 0, 0.7509], ["N", "2b", 0.5, 0, 0.0718], ["N", "2b", 0.5, 0, 0.5698], ["N", "4d", 0, 0.2488, 0.5707], ["Br", "2a", 0, 0, 0.2474], ["Br", "4e", 0.5, 0.2401, 0.8898]]}}, "values": {"formation_energy_eV_per_atom": -1.732, "energy_above_hull_meV_per_atom": 55, "cohesive_energy_eV_per_atom": 5.27, "band_gap_eV": 1.3, "gap_is_direct": false, "least_direct_gap_eV": 1.36, "density_g_per_cm3": 7.21, "volume_Å3_per_atom": 20.2, "magnetic_order": "none", "formation_energy_with_spin_orbit_eV_per_atom": -1.727, "band_gap_with_spin_orbit_eV": 1.2, "least_direct_gap_with_spin_orbit_eV": 1.24, "dimensions_of_bonding": 3, "is_polar": true, "nearest_neighbours_Å": {"Ce–N": 2.26, "Ce–Br": 3.23, "Ce–Au": 3.25}, "neighbours": {"Ce1": "4 N at 2.28 Å, 4 Br at 3.23 Å, 4 Ce at 3.60 Å and 1 Au at 3.80 Å [1 more Br at 3.86 Å]", "Ce2": "4 N (2 at 2.26 and 2 at 2.27 Å), 5 Br (4 at 3.34 and 1 at 3.84 Å) and 4 Ce at 3.60 Å", "Ce3": "4 N (3 at 2.29 and 1 at 2.30 Å), 3 Br (2 at 3.24 and 1 at 3.74 Å), 2 Au at 3.25 Å and 4 Ce at 3.60 Å [1 more Br at 3.97 Å]", "Au": "5 Ce (4 at 3.25 and 1 at 3.80 Å) and 4 Br at 3.45 Å [2 more Br at 3.97 Å]", "N1, N2 and N3": "4 Ce at 2.26 to 2.30 Å", "Br1": "6 Ce (4 at 3.24, 1 at 3.84 and 1 at 3.86 Å)", "Br2": "5 Ce (2 at 3.23, 2 at 3.34 and 1 at 3.74 Å) and 2 Au at 3.45 Å"}, "shortest_distances_of_other_pairs_Å": {"Au–N": 3.43, "Au–Au": 3.96}, "lowest_mixture_of_other_formulas": [{"formula": "CeNBr", "space_group": "P4/nmm", "share_of_atoms": 0.5, "formation_energy_eV_per_atom": -1.966, "structure_is_by_analogy": true}, {"formula": "Ce2N2Br", "space_group": "P-3m1", "share_of_atoms": 0.417, "formation_energy_eV_per_atom": -1.93, "structure_is_by_analogy": true}, {"formula": "Au", "share_of_atoms": 0.083}], "energy_above_that_mixture_meV_per_atom": 55}, "notes_on_the_results": {"notes": ["Through its 4 N and 4 Br, Ce1 shares faces with 4 Ce and 1 Au, edges with 4 Ce and 2 Au, and corners with 8 Ce. Through its 4 N and 5 Br, Ce2 shares faces with 4 Ce, edges with 8 Ce and 2 Au, and corners with 4 Ce and 4 Au. Through its 4 N and 3 Br, Ce3 shares a face with 1 Ce, edges with 8 Ce, and corners with 5 Ce and 2 Au. Through its 4 Br, Au shares a face with 1 Ce, edges with 4 Ce and 2 Au, and corners with 8 Ce.", "No moments survive from a start with parallel spins.", "The band gap is indirect, from the zone-boundary point k = (0, 0.5, 0.5) to Γ. The least direct gap lies at the zone-boundary point k = (0, 0.5, 0.5). Here k is in the reciprocal axes of the conventional cell."]}, "run_times": {"relaxation_and_ground_state": ["r²SCAN single point, 3 runs (12 atoms): from 15 s (168 k-points) to 46 s (54 k-points, spin-polarised) on 4 vCPUs, summing to 80 s.", "r²SCAN relaxation (12 atoms, 54 k-points, 6 steps): 42 s on 4 vCPUs (Intel Xeon).", "r²SCAN single point with band energies, 2 runs (12 atoms, 32 k-points): 9 s (bands at 9 k-points) and 17 s (bands at 64 k-points) on 4 vCPUs (AMD EPYC).", "r²SCAN+SOC single point with band energies (12 atoms, 24 k-points, bands at 11 k-points): 16 s on 16 vCPUs (Intel Xeon).", "Together these used 14 vCPU-minutes."]}}